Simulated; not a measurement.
{"formula": "Fe3IrP2", "space_group": "Pmc2_1", "property": "Bader charges", "method": {"name": "r²SCAN, with Bader's analysis of the density", "program": "our DFT code", "known_error": "In our tests on over 100 crystals, our DFT code's and VASP's mean charges of an element differed by 0.01 e in the median, and by about 0.3 e at most, in perchlorates, where our DFT code's match a calculation with all the electrons."}, "notes": ["Sites are numbered by element in the order of the structure's list, and are given only where an element's atoms differ by 0.05 e or more.", "A Bader charge is not an oxidation state: in a salt it's usually smaller, and in an alloy it also counts how the atoms share the space.", "Our own script averages the atoms' charges, and gives any maximum of the density on a bond between two like atoms of a non-metal or metalloid to those atoms.", "Electrons between the atoms, as in an electride, count as an atom's unless the density has a maximum there.", "The values leave out spin–orbit coupling.", "The remaining notes are on the crystal's structure and ground state.", "r²SCAN puts the magnetic metals Cr, Fe and Co too low in energy beside many of their compounds, so one that has been made can seem unstable, most of all where that element is among its competing phases.", "r²SCAN can give a metal moments that are too large, or that the real one lacks, and can choose the wrong order."], "values": {"mean_charges_e": {"Fe": 0.44, "Ir": -0.31, "P": -0.5}, "charges_of_unlike_sites_e": {"Fe1": 0.69, "Fe2": 0.4, "Fe3": 0.23, "P1": -0.39, "P2": -0.62}, "mean_basin_volumes_Å3": {"Fe": 9.5, "Ir": 15.7, "P": 12.4}}, "structure": {"cell": {"a": 3.683, "b": 6.557, "c": 5.72}, "sites": [["Fe", "2a", 0, 0.0806, 0], ["Fe", "2a", 0, 0.3178, 0.3916], ["Fe", "2b", 0.5, 0.1851, 0.674], ["Ir", "2b", 0.5, 0.4096, 0.0576], ["P", "2a", 0, 0.3608, 0.772], ["P", "2b", 0.5, 0.122, 0.2986]], "relaxed_in": "r²SCAN", "starting_structure": "a calculated one, made by putting other elements into a structure from the Materials Project or the Crystallography Open Database and relaxing it with the learned potential PET-OMat"}, "ground_state": {"method": "r²SCAN", "program": "our DFT code", "energy_above_hull_meV_per_atom": 129, "magnetic_order": "antiferromagnetic"}, "run_times": {"this_property": ["Our DFT code, r²SCAN single point with Bader charges (24 atoms, 336 k-points, spin-polarised): 1.8 min on 16 vCPUs (AMD EPYC)."]}}